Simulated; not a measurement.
{"compound": "Os3(C5HF6N2)(CO)10H", "formula": "C15H2F6N2O10Os3", "g_per_mol": 1054.9, "ligands_with_charges_guessed_from_their_bond_lengths": {"C5HF6N2": "FC(F)(F)c1cc(C(F)(F)F)[n-]n1, bound by 2 N to 2 metal atoms", "CO": "[C-]#[O+], bound by 1 C", "H": "[H-], bound by 1 H to 2 metal atoms"}, "crystal": "The start is a measured structure (at 295 K, Chi et al., 2002, doi:10.1039/b109150f; COD 7204282). As it's used here, it's in P2_1/c and is made of molecules, with 4 C15H2F6N2O10Os3 in a primitive cell.", "method": "Plane-wave PAW DFT in VASP 6.6.1, at 520 eV, without spin–orbit coupling. rev-vdW-DF2 relaxed the crystal, with its cell and in its starting symmetry unless a mode at Γ proved clearly unstable, and the free molecule. r²SCAN-D4, r²SCAN+rVV10 and, in all but the dearest crystals, PBE0-D4 are single points on those structures. The compound is taken to stay this crystal and to evaporate whole: melting, other crystal forms, the loss of a ligand and decomposition weren't calculated, so a value doesn't show that it can be sublimed. Each molecule is in a cube that keeps it over 9 Å from its images, with a dipole correction. The crystal's k-mesh is 2×1×1 for its energies, in a primitive cell of 7.6×16.5×18.9 Å, and repeats over at least 10.5 Å for its relaxation. PBE0's exact exchange is cut off at 7 Å in both phases. No larger or smaller molecule was tried in the vapour. Its vibrations weren't calculated, so it has no vapour pressure, and the crystal's stability is untested.", "known_errors": ["In a check against measurements, rev-vdW-DF2 met our marks for enthalpies and temperatures, but missed our mark for changes between like compounds. They're mostly halides, carbonyls, cyclopentadienyls and β-diketonates, with no amide or alkoxide. Some vibrations, single points and gases' shapes were redone after its first scores.", "On 69 measured crystals the enthalpy's mean error was 13% in rev-vdW-DF2, 13% in r²SCAN-D4, 19% in r²SCAN+rVV10 and 11% in PBE0-D4, with biases of +8%, +3%, +17% and +3%. Part of that is the measurements', as two of one compound differ by 13% on average, in the 39 that have several. In rev-vdW-DF2 the change between 92 like pairs was off by 14 kJ/mol (81% of its mean size), with the right sign in 40 of the 53 changes of 10 kJ/mol or more.", "On 29, the kelvins at which a measured pressure is reached were off by 8%, 12%, 8% and 12%, in that order of methods, and the pressures by a mean 1.0, 1.6, 1.0 and 1.7 powers of ten. For the 16 metal-organics, hypothetical packings included, log10 of the calculated pressure over the measured one averaged +1.2, +1.9, +0.1 and +2.4, and 9 M(acac)3's entropies of sublimation were 12 to 20% too high, which r²SCAN+rVV10's high enthalpies offset.", "Hypothetical packings were off by 24% in 25 enthalpies and 15% in 6 temperatures, in rev-vdW-DF2. The worst temperature, ZrBr4's, was off by -44%.", "A second DFT program, our DFT code, repeated 44 early crystals' static energies on the same structures. It differed by a mean 1.5% in r²SCAN+rVV10, but was always lower in rev-vdW-DF2: by 4 to 7% for compounds with carbon, and by up to 18% for halides.", "In small crystals, 680 eV (six tested) or finer grids (five) moved the static energies by 0.6% at most. Another 3 Å on the least vacuum and the mesh's least repeat (eleven) moved them by up to 0.3%, or 2% in SbI3. A larger cell for the vibrations moved six crystals' entropies by up to 1.6%, and their lowest optical modes by up to 7%, but in 39 whose first cell had forces of over 0.04 eV/Å it moved the entropy by up to 6%, and in 17 of those a low mode by 10 to 58%. ", "For a random 30 early molecules of over 35 atoms, a longer search of the gas's shapes, from another seed, gained at most 0.6 kJ/mol (0.3% of the static energy). "], "spin": {"net_unpaired_electrons": "0", "about": "No other spin of the crystal's own molecule was calculated."}, "sublimation": [{"change": "Os3(C5HF6N2)(CO)10H, crystal → Os3(C5HF6N2)(CO)10H, gas", "static_energy_kJ_per_mol": {"rev-vdW-DF2": 124.0, "r²SCAN-D4": 125.1, "r²SCAN+rVV10": 148.6, "PBE0-D4": 124.4, "range": "24.6 kJ/mol, 19% of their mean size"}, "enthalpy_at_298_K_kJ_per_mol_guessed_as_2RT_less": {"rev-vdW-DF2": 119.1, "r²SCAN-D4": 120.1, "r²SCAN+rVV10": 143.6, "PBE0-D4": 119.5, "range": "24.5 kJ/mol, 20% of their mean size"}}], "parts_of_the_first_static_energy_kJ_per_mol": {"parting_the_rigid_molecules_in_rev-vdW-DF2": 128.5, "their_relaxing_in_the_gas_in_rev-vdW-DF2": -4.4, "the_D4_term_of_r²SCAN-D4": 88.6, "the_D4_term_of_PBE0-D4": 149.9}, "in_rev-vdW-DF2": {"mean_bonds_Å": {"measured": {"Os–C": 1.924, "Os–N": 2.147, "Os–Os": 2.866, "Os to Os (bridged, and perhaps no bond)": 2.914}, "relaxed_crystal": {"Os–C": 1.925, "Os–N": 2.145, "Os–Os": 2.906, "Os to Os (bridged, and perhaps no bond)": 2.928}, "gas": {"Os–C": 1.925, "Os–N": 2.141, "Os–Os": 2.908, "Os to Os (bridged, and perhaps no bond)": 2.924}}, "crystal": {"density_g_per_cm3": 3.279, "short_contacts_between_molecules_Å": {"O···C": 2.99, "F···C": 3.01, "F···O": 2.85, "Os···O": 3.82}, "space_group": "P2_1/c", "hall_symbol": "-P 2ybc", "cell_Å_and_degrees": [16.504, 7.582, 18.863, 90.0, 115.151, 90.0], "fractional_sites": "Os 0.3405 0.4135 0.2734; Os 0.3251 0.7182 0.3604; Os 0.2296 0.7096 0.1894; F 0.0808 0.5951 0.4541; F 0.2065 0.7368 0.4797; F 0.2019 0.4487 0.4683; F 0.9065 0.5497 0.1376; F 0.9823 0.7294 0.0963; F 0.0116 0.4454 0.1069; O 0.1698 0.2595 0.2811; O 0.3080 0.1782 0.1306; O 0.4674 0.1947 0.4148; O 0.5032 0.5777 0.2552; O 0.5134 0.8308 0.3846; O 0.4029 0.4788 0.5056; O 0.3068 0.0484 0.4482; O 0.1191 0.0436 0.1163; O 0.1488 0.4553 0.0494; O 0.3719 0.8021 0.1314; N 0.1866 0.6504 0.3226; N 0.1428 0.6465 0.2438; C 0.2329 0.3229 0.2794; C 0.3209 0.2657 0.1848; C 0.4197 0.2759 0.3610; C 0.4420 0.5229 0.2631; C 0.4429 0.7852 0.3764; C 0.3717 0.5678 0.4505; C 0.3106 0.9249 0.4134; C 0.1592 0.9162 0.1434; C 0.1769 0.5505 0.1023; C 0.3186 0.7676 0.1541; C 0.0423 0.5883 0.2920; C 0.1269 0.6157 0.3526; C 0.0556 0.6091 0.2242; C 0.1536 0.5989 0.4382; C 0.9891 0.5843 0.1414; H 0.9805 0.5588 0.2967; H 0.2811 0.8588 0.2732"}, "gas": {"Os3(C5HF6N2)(CO)10H": {"search": "The learned potential OrbMol-v2 relaxed 40 shaken starts, with any groups turned, and no other isomer tried. DFT relaxed the shape that it has in the crystal's start.", "ligand_atoms_at_bonding_distance": "Os has 4 C; Os has 3 C and 1 H and 1 N (×2)", "dipole_D": 0.79, "structure_Å": "Os -0.376 -1.910 -0.154; Os -1.481 0.723 0.400; Os 1.298 0.120 1.084; F -1.095 3.564 -3.873; F -2.243 3.355 -2.008; F -2.072 1.656 -3.382; F 4.000 2.458 -2.617; F 4.014 1.997 -0.466; F 3.822 0.377 -1.930; O 0.545 -0.786 -2.906; O 1.640 -4.234 -0.346; O -2.826 -3.265 -1.446; O -1.278 -2.856 2.672; O -3.088 -0.392 2.756; O -3.745 -0.067 -1.526; O -2.528 3.535 1.106; O 2.929 2.351 2.450; O 3.669 -1.676 0.300; O 1.107 -1.303 3.789; N -0.122 1.507 -1.058; N 1.160 1.229 -0.742; C 0.207 -1.165 -1.865; C 0.884 -3.357 -0.268; C -1.908 -2.751 -0.956; C -0.938 -2.465 1.636; C -2.474 0.000 1.853; C -2.875 0.239 -0.825; C -2.095 2.500 0.816; C 2.304 1.546 1.899; C 2.776 -0.988 0.567; C 1.168 -0.791 2.751; C 1.181 2.493 -2.597; C -0.129 2.273 -2.175; C 1.962 1.820 -1.660; C -1.381 2.713 -2.852; C 3.444 1.666 -1.664; H 1.515 3.049 -3.465; H -0.134 1.152 1.559"}}}, "run_times": ["r²SCAN single point on a molecule, to choose its spin, in VASP (38 atoms): 109 s on 16 vCPUs (AMD EPYC).", "rev-vdW-DF2 relaxation of a crystal and its cell in VASP, 2 runs (152 atoms): 3,831 to 10,835 s each on 16 vCPUs (AMD EPYC).", "single points on a crystal, up to r²SCAN+rVV10, in VASP (152 atoms): 1,236 s on 16 vCPUs (AMD EPYC).", "single points on a crystal, up to PBE0, in VASP (152 atoms): 3,080 s on 32 vCPUs (AMD EPYC).", "rev-vdW-DF2 single point on a molecule in its crystal's shape, in VASP (38 atoms): 171 s on 16 vCPUs (AMD EPYC).", "a search of a molecule's shapes, with the learned potential OrbMol-v2 (38 atoms): 358 s on 8 vCPUs (AMD EPYC).", "rev-vdW-DF2 relaxation of a molecule in VASP (38 atoms): 2,902 s on 16 vCPUs (AMD EPYC).", "single points on a molecule, up to r²SCAN+rVV10, in VASP (38 atoms): 647 s on 16 vCPUs (AMD EPYC).", "single points on a molecule, up to PBE0, in VASP (38 atoms): 469 s on 16 vCPUs (AMD EPYC)."]}